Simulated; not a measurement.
{"formula": "Pb2InNpBr8", "space_group": "P2/m", "property": "magnetic ground state among collinear orders", "method": {"name": "r²SCAN+U (U = 1 eV on Np)", "program": "dft", "known_error": "Our tests don't give its error for the magnetic order of a compound of Np or Pu, and it can choose the wrong order, or give one to a crystal that really has none."}, "notes": ["The moments are spins alone, and a site's is that within a sphere whose radius is about 0.4 of its atom's shortest bond.", "The values with spin–orbit coupling rest on a further run, with no atom moved and the spins started along c. All the others leave it out. A small change in an actinide's spin doesn't show that the coupling matters little.", "The moments on neptunium are the spins alone, without the orbital moment, which opposes the spin and is usually as large or larger. The real moments on neptunium, and their order, may be quite different, or they may vanish.", "With spin–orbit coupling a gap in r²SCAN+U is usually too narrow, so it needn't be nearer the real one than the gap without."], "caution": "Some of these results are doubtful; see the notes after them.", "structure": {"cell": {"a": 6.947, "b": 9.2, "c": 7.166, "beta": 90.71}, "sites": [["Pb", "2i", 0, 0.2454, 0], ["In", "1g", 0.5, 0, 0.5], ["Np", "1h", 0.5, 0.5, 0.5], ["Br", "2m", 0.2353, 0, 0.8656], ["Br", "2n", 0.2575, 0.5, 0.8333], ["Br", "4o", 0.25, 0.2746, 0.3503]], "relaxed_in": "r²SCAN+U (U = 1 eV on Np)", "starting_structure": "a calculated one from the Alexandria database"}, "values": {"magnetic_order": "ferromagnetic", "kind_of_order_is_decided_in_this_method": false, "net_moment_μB_per_formula_unit": 4.0, "magnetisation_T": 0.1, "site_moments_μB": {"Np": 3.78}, "with_spin_orbit": {"sizes_of_spin_moments_μB": {"Np": 3.65}, "net_spin_moment_μB_per_formula_unit": 3.88}, "without_it_on_the_same_k_points": {"sizes_of_spin_moments_μB": {"Np": 3.78}, "net_spin_moment_μB_per_formula_unit": 4.0}, "list_of_orders": [{"order": "spins opposed in none of the Np–Np pairs at 6.95 Å, none at 7.17 Å and all at 9.20 Å", "energy_meV_per_magnetic_atom": 0.0}, {"order": "parallel spins", "energy_meV_per_magnetic_atom": 0}, {"order": "spins opposed in none of the Np–Np pairs at 6.95 Å, all at 7.17 Å and all at 9.20 Å", "energy_meV_per_magnetic_atom": 0.0}, {"order": "spins opposed in all of the Np–Np pairs at 6.95 Å, all at 7.17 Å and all at 9.20 Å", "energy_meV_per_magnetic_atom": 0.1}]}, "ground_state": {"method": "r²SCAN+U", "program": "dft", "energy_above_hull_meV_per_atom": 46}, "notes_on_the_results": {"notes": ["By their coarse meshes of k-points, the list's energies can be several meV off.", "The lowest orders that were compared lie within 1 meV per magnetic atom of each other, so in this method the crystal would order only below about 10 K, if at all, unless other pairs of spins couple more strongly.", "The magnetic order is undecided, since the lowest states are too close to rank with confidence. One of them has opposed spins and no net moment, and the values are for another.", "This is the lowest state found from eight collinear starts. The list's distances and energies, per Np, are from rougher runs with fewer k-points, on the structure relaxed from parallel spins. With the full k-points, and relaxed only where that promised a gain, the best other state lies within 0.1 meV per Np of it. The gap depends on the order: in r²SCAN+U and on the same k-points, another state, with opposed spins and no net moment, has a gap that is 0.07 eV wider. The list leaves out further states, from +0.1 up.", "The electrons with a U may settle in several states, and this is the lowest that a search found in this cell. A run that starts from free atoms' orbitals, with high parallel spins, ends instead in another insulating state. That lies 20 meV per atom above the lowest state that a search of the orbitals finds, with both on a starting guess that a learned potential had relaxed and DFT hadn't."]}}